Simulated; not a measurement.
{"compound": "C12H28GeO4", "formula": "C12H28GeO4", "g_per_mol": 309.0, "smiles": "CC(C)[O][Ge]([O]C(C)C)([O]C(C)C)[O]C(C)C", "crystal": "The start is a measured structure (at 133 K, Mitzel and Vojinović, 2002, doi:10.1039/b201472f; COD 7011556). As it's used here, it's in I4_1/a and is made of molecules, with 2 C12H28GeO4 in a primitive cell.", "method": "Plane-wave PAW DFT in VASP 6.6.1, at 520 eV, without spin–orbit coupling. rev-vdW-DF2 relaxed the crystal, with its cell and in its starting symmetry unless a mode at Γ proved clearly unstable, and the free molecule. r²SCAN-D4, r²SCAN+rVV10 and, in all but the dearest crystals, PBE0-D4 are single points on those structures. The compound is taken to stay this crystal and to evaporate whole: melting, other crystal forms, the loss of a ligand and decomposition weren't calculated, so a value doesn't show that it can be sublimed. Each molecule is in a cube that keeps it over 9 Å from its images, with a dipole correction. The crystal's k-mesh is 2×2×2 for its energies, in a primitive cell of 8.1×8.1×13.5 Å. PBE0's exact exchange is cut off at 7 Å in both phases. No larger or smaller molecule was tried in the vapour. Every method shares rev-vdW-DF2's harmonic vibrations. The crystal has no thermal expansion or disorder, which overstates the entropy of sublimation and the pressure. The gas is ideal, with one conformer and any mirror image. Above its melting point the real pressure is the liquid's, which is lower. The vibrations come from finite differences, of 0.015 Å in the gas and 0.015 Å in the crystal, in a cell of 360 atoms at one k-point, with Phonopy and no dipole–dipole correction. Imaginary modes count as real, and none as under 8 cm⁻¹. By our own approximation, each group that can turn has a weak further spring, so that its entropy tends to a free rotor's and doesn't grow without limit.", "known_errors": ["In a check against measurements, rev-vdW-DF2 met our marks for enthalpies and temperatures, but missed our mark for changes between like compounds. They're mostly halides, carbonyls, cyclopentadienyls and β-diketonates, with no amide or alkoxide. Some vibrations, single points and gases' shapes were redone after its first scores.", "On 69 measured crystals the enthalpy's mean error was 13% in rev-vdW-DF2, 13% in r²SCAN-D4, 19% in r²SCAN+rVV10 and 11% in PBE0-D4, with biases of +8%, +3%, +17% and +3%. Part of that is the measurements', as two of one compound differ by 13% on average, in the 39 that have several. In rev-vdW-DF2 the change between 92 like pairs was off by 14 kJ/mol (81% of its mean size), with the right sign in 40 of the 53 changes of 10 kJ/mol or more.", "On 29, the kelvins at which a measured pressure is reached were off by 8%, 12%, 8% and 12%, in that order of methods, and the pressures by a mean 1.0, 1.6, 1.0 and 1.7 powers of ten. For the 16 metal-organics, hypothetical packings included, log10 of the calculated pressure over the measured one averaged +1.2, +1.9, +0.1 and +2.4, and 9 M(acac)3's entropies of sublimation were 12 to 20% too high, which r²SCAN+rVV10's high enthalpies offset.", "Hypothetical packings were off by 24% in 25 enthalpies and 15% in 6 temperatures, in rev-vdW-DF2. The worst temperature, ZrBr4's, was off by -44%.", "A second DFT program, our DFT code, repeated 44 early crystals' static energies on the same structures. It differed by a mean 1.5% in r²SCAN+rVV10, but was always lower in rev-vdW-DF2: by 4 to 7% for compounds with carbon, and by up to 18% for halides.", "In small crystals, 680 eV (six tested) or finer grids (five) moved the static energies by 0.6% at most. Another 3 Å on the least vacuum and the mesh's least repeat (eleven) moved them by up to 0.3%, or 2% in SbI3. A larger cell for the vibrations moved six crystals' entropies by up to 1.6%, and their lowest optical modes by up to 7%, but in 39 whose first cell had forces of over 0.04 eV/Å it moved the entropy by up to 6%, and in 17 of those a low mode by 10 to 58%. ", "For a random 30 early molecules of over 35 atoms, a longer search of the gas's shapes, from another seed, gained at most 0.6 kJ/mol (0.3% of the static energy). "], "spin": {"net_unpaired_electrons": "0", "about": "No other spin of the crystal's own molecule was calculated."}, "sublimation": [{"change": "C12H28GeO4, crystal → C12H28GeO4, gas", "static_energy_kJ_per_mol": {"rev-vdW-DF2": 106.4, "r²SCAN-D4": 93.7, "r²SCAN+rVV10": 107.8, "PBE0-D4": 90.8, "range": "17.0 kJ/mol, 17% of their mean size"}, "enthalpy_at_298_K_kJ_per_mol": {"rev-vdW-DF2": 102.2, "r²SCAN-D4": 89.6, "r²SCAN+rVV10": 103.6, "PBE0-D4": 86.7, "range": "16.9 kJ/mol, 18% of their mean size"}, "entropy_at_298_K_and_1_bar_J_per_mol_K": 259, "zero_point_change_kJ_per_mol": -3.8}], "vapour_pressure_over_the_crystal": {"°C": [0, 25, 50, 100], "log10_Pa": {"r²SCAN-D4": [1.4, 2.9, 4.1, 6.0], "r²SCAN+rVV10": [-1.3, 0.4, 1.8, 4.0], "PBE0-D4": [3.4, 4.5, 6.4]}, "K_at_which_it_is_133_Pa_(1_Torr)": {"rev-vdW-DF2": 325, "r²SCAN-D4": 285, "r²SCAN+rVV10": 330, "PBE0-D4": 276, "range": "54 K, 18% of their mean size"}}, "parts_of_the_first_static_energy_kJ_per_mol": {"parting_the_rigid_molecules_in_rev-vdW-DF2": 113.9, "their_relaxing_in_the_gas_in_rev-vdW-DF2": -7.6, "the_D4_term_of_r²SCAN-D4": 63.5, "the_D4_term_of_PBE0-D4": 102.6}, "in_rev-vdW-DF2": {"mean_bonds_Å": {"measured": {"Ge–O": 1.745}, "relaxed_crystal": {"Ge–O": 1.773}, "gas": {"Ge–O": 1.775}}, "crystal": {"density_g_per_cm3": 1.295, "short_contacts_between_molecules_Å": {"O···H": 2.58, "H···H": 2.34, "C···H": 2.96}, "lowest_optical_modes_at_Γ_cm-1": "18 18 44 44 45 45 46 48 61 63 70 70", "space_group": "I4_1/a", "hall_symbol": "I 4bw -1bw", "cell_Å_and_degrees": [8.057, 8.057, 24.412, 90.0, 90.0, 90.0], "fractional_sites": "Ge 0.5000 0.0000 0.7500; O 0.4760 0.1856 0.7882; C 0.2572 0.3881 0.7895; C 0.3363 0.2249 0.8746; C 0.3149 0.2229 0.8127; H 0.3472 0.4870 0.7990; H 0.1360 0.4234 0.8069; H 0.2440 0.3799 0.7447; H 0.2172 0.2470 0.8956; H 0.3864 0.1053 0.8891; H 0.4239 0.3238 0.8864; H 0.2248 0.1253 0.8011"}, "gas": {"C12H28GeO4": {"search": "The learned potential OrbMol-v2 relaxed 40 shaken starts, with any groups turned, and no other isomer tried. DFT relaxed the shape that it has in the crystal's start, and the potential's lowest. The second ended lower, by 1.1 kJ/mol.", "dipole_D": 0.16, "symmetry_within_0.3_Å": {"symmetry_number": 2, "is_chiral": true}, "lowest_modes_cm-1": "16 17 23 24 31 41 46 52 56 90 106 130", "structure_Å": "Ge -0.005 -0.025 0.002; O 0.087 -1.152 -1.364; O -0.440 -0.795 1.539; O 1.622 0.647 0.247; O -1.303 1.117 -0.405; C 2.305 -1.603 -2.242; C 0.573 -3.428 -1.914; C -2.647 -0.289 2.413; C -1.669 -2.629 2.459; C 3.473 1.413 1.526; C 1.242 2.603 1.672; C -2.811 2.246 -1.855; C -0.312 2.542 -2.135; C 1.165 -2.131 -1.384; C -1.789 -1.320 1.694; C 1.959 1.268 1.519; C -1.443 1.587 -1.776; H 1.947 -1.417 -3.267; H 3.128 -2.335 -2.288; H 2.696 -0.664 -1.826; H 1.342 -4.214 -1.960; H -0.246 -3.774 -1.266; H 0.172 -3.271 -2.928; H -2.215 -0.064 3.401; H -3.671 -0.669 2.558; H -2.700 0.641 1.828; H -1.042 -3.345 1.907; H -1.206 -2.449 3.442; H -2.661 -3.079 2.616; H 3.794 2.069 0.702; H 3.812 1.853 2.476; H 3.956 0.433 1.400; H 1.512 3.075 2.630; H 0.149 2.475 1.650; H 1.527 3.283 0.854; H -2.858 3.105 -1.167; H -3.006 2.605 -2.877; H -3.600 1.533 -1.577; H -0.317 3.409 -1.455; H -0.430 2.905 -3.168; H 0.669 2.047 -2.057; H 1.530 -2.295 -0.351; H -2.221 -1.522 0.694; H 1.649 0.588 2.334; H -1.414 0.712 -2.451"}}}, "run_times": ["r²SCAN single point on a molecule, to choose its spin, in VASP (45 atoms): 94 s on 16 vCPUs (AMD EPYC).", "rev-vdW-DF2 relaxation of a crystal and its cell in VASP (90 atoms): 624 s on 16 vCPUs (AMD EPYC).", "rev-vdW-DF2 force constants of a crystal by finite differences in VASP, 6 runs (360 atoms): 2,022 to 2,620 s each on 32 vCPUs (AMD EPYC).", "phonons and free energies from the force constants, in Phonopy (90 atoms): 4 s on 4 vCPUs (Intel Xeon).", "single points on a crystal, up to r²SCAN+rVV10, in VASP (90 atoms): 710 s on 16 vCPUs (AMD EPYC).", "single points on a crystal, up to PBE0, in VASP (90 atoms): 2,934 s on 16 vCPUs (Intel Xeon).", "rev-vdW-DF2 single point on a molecule in its crystal's shape, in VASP (45 atoms): 95 s on 16 vCPUs (AMD EPYC).", "a search of a molecule's shapes, with the learned potential OrbMol-v2 (45 atoms): 161 s on 8 vCPUs (AMD EPYC).", "rev-vdW-DF2 relaxation of a molecule in VASP, 2 runs (45 atoms): 591 to 710 s each on 16 vCPUs (AMD EPYC, Intel Xeon).", "rev-vdW-DF2 force constants of a molecule by finite differences in VASP, 4 runs (45 atoms): 1,607 to 1,851 s each on 16 vCPUs (AMD EPYC).", "single points on a molecule, up to r²SCAN+rVV10, in VASP (45 atoms): 369 s on 16 vCPUs (AMD EPYC).", "single points on a molecule, up to PBE0, in VASP (45 atoms): 417 s on 16 vCPUs (AMD EPYC)."]}